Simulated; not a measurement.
{"formula": "Sc6As2P3Te", "space_group": "C2/m", "property": "plasma frequency and Fermi velocity", "method": {"name": "r²SCAN", "program": "The DFT code and BoltzTraP2 26.3.1", "known_error": "In our tests on 28 metals, its plasma frequencies missed the measured ones by 13% in the median and were mostly too high, most of all in the magnets Fe and FeSn, at 1.7 and 2.6 times the measured."}, "notes": ["BoltzTraP2 interpolated the bands from 262 irreducible k-points. The sums over the Fermi surface are at 300 K, without spin–orbit coupling. The plasma frequency is Drude's, unscreened. All electrons are taken to have one mean free path λ, which isn't calculated. Correlations that make electrons heavier are left out."], "values": {"plasma_frequency_eV": 3.15, "rms_fermi_velocity_1e5_m_per_s": 6.33, "resistivity_times_mean_free_path_1e-16_ohm_m2": 32.3, "lowest_plasma_frequency_eV": 2.74, "highest_plasma_frequency_eV": 3.54, "resistivity_times_mean_free_path_along_best_axis_1e-16_ohm_m2": 26.7, "resistivity_times_mean_free_path_along_worst_axis_1e-16_ohm_m2": 42.4}, "structure": {"cell": {"a": 16.842, "b": 3.851, "c": 7.758, "beta": 103.56}, "sites": [["Sc", "4i", 0.1665, 0, 0.0872], ["Sc", "4i", 0.1765, 0, 0.5845], ["Sc", "4i", 0.4988, 0, 0.7754], ["As", "4i", 0.3333, 0, 0.167], ["P", "2a", 0, 0, 0], ["P", "4i", 0.3354, 0, 0.6674], ["Te", "2c", 0, 0, 0.5]], "relaxed_in": "r²SCAN", "starting_structure": "a calculated one from the Alexandria database"}, "ground_state": {"method": "r²SCAN", "program": "dft", "energy_above_hull_meV_per_atom": 25, "magnetic_order": "none"}, "notes_on_the_results": {"notes": ["The plasma frequency is 3.54 eV along b, 3.13 at 9° from the normal to the ab plane and 2.74 at 9° from a, with a root mean square of 3.15. On their own k-mesh, these sums have 0.19 states per eV and atom at the Fermi level.", "The resistivity times λ is 26.7 × 10⁻¹⁶ Ω m² along b, 31.5 at 6° from the normal to the ab plane and 42.4 at 6° from a, with a harmonic mean of 32.3."]}, "run_times": {"this_property": ["r²SCAN single point with band energies, 3 runs (12 atoms, 200 k-points): from 12 s (bands at 262 k-points) to 19 s (bands at 320 k-points) on 16 vCPUs (AMD EPYC), summing to 45 s.", "BoltzTraP2, band interpolation and Boltzmann transport, 2 runs (12 atoms): 4 s (4 bands, 86 irreducible k-points) and 4 s (5 bands, 262 irreducible k-points) on 4 vCPUs (AMD EPYC).", "Together these used 13 vCPU-minutes."]}}